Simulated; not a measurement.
{"formula": "Li3SbO4", "space_group": "P2/c", "property": "point defect", "of": {"defect": "Tb on Li's site", "site": ["Li", "2e", 0, 0.0709, 0.25]}, "method": {"name": "r²SCAN supercell at one k-point, searched from several starting structures in PBEsol, corrected for its size, and set against HSE06's band edges, with the 4f electrons of Tb held in the core, as many as Tb³⁺ has", "program": "VASP 6.6.1, with our DFT code for the band edges and the permittivity, and pydefect 0.10.1 for the correction", "known_error": "This sort of defect wasn't checked systematically, but donors' levels deeper than 0.1 eV were 0.4 eV from measured ones on average, and anion vacancies' 0.6 eV; any level at which the 4f shell of Tb gains or loses an electron is missing, and so is any charge that needs one; formation energies were 0.5 eV off for Schottky and Frenkel pairs, nearly all in halides, and a like calculation of neutral oxygen vacancies was 0.8 eV off."}, "notes": ["The competing phases have Tb only as trivalent, so a real phase with another valence could raise the defect's least cost.", "The remaining notes are on the crystal's structure and ground state.", "The gap in r²SCAN is typically 20 to 30% too narrow, by our tests."], "caution": "Some of these results are doubtful; see the notes after them.", "structure": {"cell": {"a": 5.113, "b": 6.079, "c": 5.113, "beta": 108.54}, "sites": [["Li", "2e", 0, 0.0709, 0.25], ["Li", "2e", 0, 0.6469, 0.25], ["Li", "2f", 0.5, 0.8891, 0.25], ["Sb", "2f", 0.5, 0.3555, 0.25], ["O", "4g", 0.255, 0.1386, 0.0227], ["O", "4g", 0.2762, 0.3977, 0.5061]], "relaxed_in": "r²SCAN", "starting_structure": "a measured one from the Crystallography Open Database"}, "values": {"host_band_gap_eV": 5.15, "stable_charges": null, "transition_levels": [{"charges": "+2/+1", "above_valence_band_eV": null, "below_conduction_band_eV": null}, {"charges": "+1/0", "above_valence_band_eV": null, "below_conduction_band_eV": null}], "formation_energy_with_fermi_level_at_valence_band_top_eV": {"+2": -4.98, "+1": null, "0": 3.68}, "formation_energy_with_fermi_level_in_mid_gap_eV": 0.16, "growth_for_these_energies": {"favours_the_defect": "most", "chemical_potentials_from_elements_at_0_K_eV": {"Tb": -5.59, "Li": -1.76}, "in_equilibrium_with": ["elemental Sb", "solid Li₅SbO₅ from the Materials Project", "solid Tb₂O₃ from the Materials Project"]}, "unpaired_electrons_outside_4f_shells": {"+2": 0, "+1": 1, "0": 0}}, "ground_state": {"method": "r²SCAN", "program": "our DFT code", "energy_above_hull_meV_per_atom": 0, "magnetic_order": "none"}, "notes_on_the_results": {"notes": ["Charges from +2 to 0 were calculated, in a supercell of 96 atoms whose images lie 9.9 Å apart. There, at one mean-value k-point, away from Γ, VASP relaxed 13 defect structures with PBEsol, and then, with r²SCAN, the best at each charge that the defect held. A relaxation stops, often at its first step in the second functional, once it is predicted to gain under 4 meV more in the first or 8 meV in the second, and that gain is counted. One that runs out of steps may have up to 50 meV left. The size correction (after Kumagai and Oba) uses a static permittivity of 11.6 to 14.1 by axis. Of three sites it is on the one that is lowest at a charge of +2, by 0.80 and 1.10 eV in PBEsol. Its other charges were started only there, and on another site its levels may differ.", "Aligned by the mean electrostatic potential, HSE06's valence-band top lies 0.82 eV below r²SCAN's, and its conduction-band bottom 0.29 eV above r²SCAN's, whose gap is 4.03 eV with the supercell's settings. These values leave out spin–orbit coupling, which hardly changes the ground state's gap. Unless it is said below, a deep level stays put while those edges move, so its depth changes by that edge's shift.", "The charges' crossing (+2/0) lies 4.33 eV above the valence-band top.", "At a charge of +2, it has 6 O at 2.15 to 2.38 Å, where Li had 6 O at 2.03 to 2.55 Å. At a charge of 0, it has 6 O at 2.17 to 2.35 Å, where Li had 5 O at 2.03 to 2.55 Å, and lies 0.3 Å off the site. At a charge of +1 the defect has the localised electron. 31% of its orbital is on one Sb, with 60% in all on six O nearby. The Sb's 6 bonds to O, of 1.93 to 2.05 Å, lengthen by between 0.05 and 0.26 Å.", "The following capture's numbers are only for information, and aren't settled, since the energy of one of its two charges isn't. At a charge of +1 the defect can capture a hole from the valence-band top, which frees 3.96 eV. The atoms then move, by 2.0 amu^½ Å in mass-weighted distance, and give 1.71 eV to phonons, so the emission peaks at 2.25 eV. Of that relaxation, 0.42 eV is the correction for the cell's size, mostly for the ions' polarisation beyond it. The motion and its forces are only those within the cell. By the forces that set off that motion, the phonons' mean energy is 65 meV, and so the Huang–Rhys factor is 26. That makes the band 0.79 eV wide at half its height in the cold, and 0.85 eV at 300 K. The two states' parabolas cross 0.74 eV up, which is the classical barrier to capture without light. Any error in HSE06's gap passes into these energies.", "The 4f electrons of Tb are held in the core, so any band edge, level or trapping that they would bring is left out. No run was made at a negative charge, since the search stops where PBEsol shows no level of the defect's own for more electrons, so such a state isn't ruled out.", "At a charge of +1 the electron is loosely trapped. In our tests such ones came out up to 1.1 eV deeper than in HSE06, so that charge's energy and levels aren't settled.", "These numbers aren't settled, and are only for information. The charges that came out stable are +2, +1 and 0. With the Fermi level at the valence-band top, the formation energy came out at −1.03 eV at a charge of +1. A localised carrier's energy is from an orbital of the distorted cell without it, and moves with its band edge from r²SCAN to HSE06. Counted from the valence-band top, the runs put the level (+2/+1) at 3.96 eV and the level (+1/0) at 4.70 eV.", "O₂ is taken as no richer than at 1000 K and 1 bar, and all else is at 0 K. With the Fermi level less than 2.49 eV above the valence-band top its energy is below zero, so it would form until it had pushed the Fermi level back.", "Only the nearest neighbours are listed, so longer bonds may be left out. HSE06 often makes so wide a gap too narrow, by a few tenths of an eV or, in the widest, by over 2 eV, so levels may lie further from one edge or both than is given, and one just inside the true gap may be missed. The edges' error also passes into the formation energies of charged states, and of those with a shallow or localised carrier."]}, "run_times": {"this_property": ["Our DFT code, r²SCAN single point (16 atoms, 60 k-points): 8 s on 4 vCPUs (Intel Xeon 6975P-C).", "Our DFT code, HSE06 single point with band energies (16 atoms, 45 k-points, bands at 2 k-points): 59 s on 16 vCPUs (Intel Xeon).", "Our DFT code, r²SCAN single point with band energies (16 atoms, 126 k-points, bands at 4 k-points): 13 s on 4 vCPUs (Intel Xeon 6975P-C).", "Our DFT code, r²SCAN DFPT Γ-point phonons, permittivity and Born charges with their ground state (16 atoms, 60 k-points, further k-points of its own for the field's response): 26 s on 16 vCPUs (AMD EPYC).", "pydefect, finite-size charge corrections, 14 runs: 2 to 5 s each on 4 vCPUs (AMD EPYC), summing to 38 s.", "Its runs, timed or not, include those on the perfect crystal, and any on an element, but not those behind its hull of competing phases."]}}